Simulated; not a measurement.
{"formula": "Cu2O(SeO3)", "space_group": "P2_13", "property": "lattice thermal conductivity", "of": {"temperature_K": 300}, "method": {"name": "the phonons' Boltzmann equation with three-phonon, four-phonon and isotope scattering but none by spins, and wave-like tunnelling between branches, on forces from r²SCAN", "program": "The DFT code, phono3py 4.13 and FourPhonon 1.3, with our own scripts for the force constants", "known_error": "In our tests near 300 K, some in PBEsol, crystals that were too anharmonic for this method or had imaginary modes came out at 0.3 to 4 times the measured value."}, "notes": ["The crystal is taken as perfectly ordered, and any mixing of its elements on one kind of site, as in a solid solution, would usually lower the conductivity, and greatly if their masses differ widely.", "The forces are those of the ferrimagnetic state that was calculated, at 0 K. Heat that the spins carry is left out, and so is their scattering of phonons. That scattering would lower the lattice's part, above all where the spins are disordered. In our test at 300 K, MnF₂, MnO and MnTe, and NiO and Fe₂O₃ with a U, came out at 0.7 to 1.4 times their measured conductivities, but Cr₂O₃ at 3.4 times.", "An element's sites are numbered in the order in which the structure lists them.", "Wavevectors q are in the reciprocal axes of the conventional cell.", "The remaining notes are on the crystal's structure and ground state.", "A real form can lie above another if it is made at high pressure or temperature. DFT can also misrank two forms, as r²SCAN puts rutile above anatase, and hcp Co above bcc.", "r²SCAN binds monovalent Cu in oxides too weakly against divalent Cu and the metal, by about 0.1 eV for each Cu atom in our test against measurement. So it makes Cu₂O unstable against CuO and Cu, though the real one is stable.", "r²SCAN can choose the wrong magnetic order, or give one to a crystal that really has none."], "caution": "Some of these results are doubtful; see the notes after them.", "values": {"conductivity_W_per_m_K": null}, "structure": {"cell": {"a": 8.927}, "sites": [["Cu", "4a", 0.3641, 0.3641, 0.3641], ["Cu", "12b", 0.1173, 0.3768, 0.1263], ["Se", "4a", 0.0388, 0.0388, 0.0388], ["Se", "4a", 0.7917, 0.7917, 0.7917], ["O", "4a", 0.2396, 0.2396, 0.2396], ["O", "4a", 0.4872, 0.4872, 0.4872], ["O", "12b", 0.0176, 0.2832, 0.7317], ["O", "12b", 0.0199, 0.7194, 0.438]], "relaxed_in": "r²SCAN", "starting_structure": "a calculated one from the Materials Project"}, "ground_state": {"method": "r²SCAN", "program": "dft", "energy_above_hull_meV_per_atom": 8, "magnetic_order": "ferrimagnetic"}, "notes_on_the_results": {"notes": ["The conductivity isn't settled, since at 300 K the calculated widths of its phonons are on average 8.7% of their frequencies, and we trust this perturbation theory only up to 8%. Without four-phonon scattering, whose calculated rates are unsure once they are so high, the mean width would be 3.8%. The fitted force constants give no imaginary phonon.", "The solution itself came to 0.68 W/(m K), as a mean over directions. That and the figures below may be far off, and count as no values. In our tests, crystals that were too anharmonic mostly came out at 0.4 to 0.9 times their measured conductivities, but CuI at 4 times. The force constants were fitted to the forces in 26 randomly displaced supercells, with Born charges found by perturbation theory with PBEsol+U, on the crystal as relaxed in that, with a U of 7 eV on Cu.", "The heat capacity is 2.54 MJ/(m³ K). In displacements as large as classical thermal motion's, the cubic forces are 17% of the harmonic ones. The strongest bonds set that figure, which says little of a loosely held atom. Over all the modes, most of which carry little heat, the phonons' widths are on average 8.7% of their frequencies, and would be 3.8% without four-phonon scattering. Four-phonon collisions make 38% of the scattering of those that carry the heat.", "Half of the heat is carried by phonons below 39 cm⁻¹, and nine tenths below 272, in a spectrum that reaches 796 and whose widest gap runs from 580 to 680. Half is carried by free paths of over 2.5 nm, in modes that hold 0.56% of the heat capacity. Half is carried by phonons that are faster than 1.9 km/s, and half by those that live longer than 1.3 ps. These medians follow whichever modes still carry the heat, so more scattering can raise them.", "By frequency, in steps of 50 cm⁻¹ from zero, the shares of the heat are 60, 9, 6, 4, 8, 8 and 2%, with 4% above 350. By branch, counted from the lowest at each wavevector, the first 6 carry 26, 24, 10, 1, 1 and 0%, and the other 162 together 36%.", "These are the 8 modes with the largest shares of the heat on this mesh of 125 wavevectors, each with its number of equivalent wavevectors, its frequency, speed and lifetime, and their joint share: branch 1 at q = (1/5, 0, 0), ×6, 17 cm⁻¹, 2.2 km/s, 8.2 ps, 9.6%; branch 2 at q = (1/5, 0, 0), ×6, 18 cm⁻¹, 2.4 km/s, 6.7 ps, 9.4%; branch 1 at q = (1/5, 1/5, 0), ×12, 23 cm⁻¹, 2.1 km/s, 4.9 ps, 9.3%; branch 2 at q = (1/5, 1/5, 0), ×12, 25 cm⁻¹, 2.3 km/s, 2.4 ps, 5.3%; branch 3 at q = (1/5, 0, 0), ×6, 32 cm⁻¹, 3.6 km/s, 1.4 ps, 4.3%; branch 3 at q = (1/5, 1/5, 0), ×12, 44 cm⁻¹, 3.2 km/s, 0.87 ps, 3.6%; branch 2 at q = (2/5, 0, 0), ×6, 36 cm⁻¹, 2.2 km/s, 4.4 ps, 3.6%; branch 1 at q = (2/5, 1/5, 0), ×12, 36 cm⁻¹, 1.9 km/s, 1.5 ps, 1.8%. The modes nearest Γ also stand for the longer waves that the mesh misses, so their shares, and those of the lowest frequencies, depend on the mesh. The four-phonon rates are sampled at random, so the lifetime and share of a mode that is scattered mostly that way can be far off.", "It would be 34% higher without four-phonon scattering, the same with one isotope of each element, and the same by relaxation times, which treat every collision as resisting the flow. Tunnelling between modes gives 69% of it, or 0.47 W/(m K), which is left out of the shares of the heat above. Our own correction for the longest sound waves, which phono3py's mesh samples poorly, gives 5% of the conductivity. In grains of 100 nm, whose walls scatter every phonon, it is 0.67 W/(m K), or 99% as much. That includes 0.47 W/(m K) of tunnelling, which was calculated again with the walls' scattering added to the modes' widths. Of the heat in those grains, tunnelling aside, half is carried below 44 cm⁻¹ and nine tenths below 273, and the lowest three branches carry 58%. Tunnelling isn't calculated again for the mean values without four-phonon scattering and with one isotope of each element, but is held at 0.47 W/(m K).", "By the fitted force constants, the lowest optical mode at Γ is 51 cm⁻¹, with 42% of its kinetic energy on Cu (26% on Cu2 and 16% on Cu1), 35% on O (25% on O3) and 23% on Se (14% on Se2); and the lowest mode of the waves that double the cell, at X, is 38 cm⁻¹, moving the atoms mostly across the wavevector, with 45% of its kinetic energy on Cu (31% on Cu2 and 14% on Cu1), 30% on O (16% on O3) and 25% on Se (13% on Se2 and 12% on Se1). Under 40 cm⁻¹ the fit can be off by tens of cm⁻¹, and can hide a weak instability. A mode can be low because its atoms are heavy, so these shares needn't show which atom is held most loosely.", "At 300 K its phonons are strongly damped. Heat then also shifts their frequencies, which is left out, and can change the value by a third or more.", "A separate calculation of its harmonic spectrum, by frozen waves, found no imaginary mode at its own wavevectors.", "The remaining notes are on the crystal's structure and ground state.", "The crystal lies 8 meV per atom above another structure of this formula, one from the Materials Project in space group P2_1/c.", "Without a U, the gap in r²SCAN of a compound with moments on an open d shell can be several times too narrow."]}, "run_times": {"this_property": ["Drawing of randomly displaced supercells: 3 s on 4 vCPUs (AMD EPYC).", "r²SCAN single point, 30 runs (spin-polarised): from 45 s (224 atoms, 2 k-points) to 9.2 min (280 atoms, 4 k-points) on 16 vCPUs, summing to 1.9 h.", "PBEsol+U single point, 3 runs (56 atoms, spin-polarised): from 32 s (3×3×3 k-mesh) to 50 s (54 k-points) on 16 vCPUs (Intel Xeon), summing to 1.9 min.", "PBEsol+U search for the lowest filling of the orbitals (56 atoms, 4 k-points, spin-polarised, light settings): 62 s on 4 vCPUs (Intel Xeon).", "PBEsol+U relaxation (56 atoms, 3×3×3 k-mesh, spin-polarised, 6 steps): 22 s on 16 vCPUs (AMD EPYC).", "PBEsol+U single point with band energies, 2 runs (56 atoms, 54 k-points, spin-polarised): 74 s (bands at 13 k-points) and 2.0 min (bands at 33 k-points) on 16 vCPUs (Intel Xeon).", "PBEsol+U DFPT permittivity and Born charges with their ground state (56 atoms, 3×3×3 k-mesh, further k-points of its own for the field's response, spin-polarised): 2.7 min on 16 vCPUs (Intel Xeon).", "phono3py and FourPhonon, phonon Boltzmann transport with three-phonon scattering and randomly sampled four-phonon processes, after a fit of force constants to given forces (56 atoms, 125 three-phonon q-points): 6.1 min on 16 vCPUs (AMD EPYC).", "Together these used 34 vCPU-hours."]}}